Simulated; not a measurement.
{"formula": "Sc2S3", "space_group": "P-1", "property": "orbital make-up of the electronic states", "method": {"name": "r²SCAN, with Löwdin's projections of the states", "program": "our DFT code", "known_error": "In our tests on 61 crystals, our DFT code and VASP agreed within 0.05 eV on a centre and 1 point on a share nine times in ten, but another choice of orbitals often changes a share by 10 to 60% of itself, and typically moves a centre by 0.1 eV, or by 0.3 for an early metal's d and 0.7 for a metal's p."}, "notes": ["Our DFT code projects the states on free atoms' orbitals, made orthogonal by Löwdin's method, and our own script averages over energy, so counts and shares are approximate.", "A shell's centre is the mean energy of the middle 80% of its filled states, over all its element's atoms, and its marks are the means around their 10% and 90% points. Its count includes its share of the bonds, so a formally empty shell has one too.", "Energies are from the valence-band top, and states are counted down to −17 eV. A shell may have gaps between its marks, so its centre is a mean and needn't be a level. Weight in a distant band can pull a mark far out, and the centre too.", "The shares of the highest filled and the lowest empty state are means over any states that are degenerate with them. Those within 0.3 eV can differ, since a flatter band nearby can outweigh that state.", "The rest of the states lies in shells that aren't named, such as most elements' outer s, or in no orbital, as between the atoms. Most metals' empty p shells aren't projected on, so their neighbours' counts and shares take in part of that weight.", "The d shell of Sc is wide enough to take in part of the neighbours' states, so its weight in the filled states can be too high.", "The remaining notes are on the crystal's structure and ground state.", "The gap in r²SCAN is typically 20 to 30% too narrow, by our tests."], "caution": "The crystal's structure or ground state is in some doubt; see the notes after the results.", "values": {"filled_shells": {"Sc 3d": {"electrons_per_atom": 1.6, "centre_eV": null, "lower_mark_eV": null, "upper_mark_eV": -1.2}, "S 3p": {"electrons_per_atom": 4.8, "centre_eV": -2.22, "lower_mark_eV": -3.7, "upper_mark_eV": -0.9}}, "shares_within_0.3_eV_of_the_valence_band_top_percent": {"S 3p": 93, "Sc 3d": 5, "the rest": 2}, "shares_within_0.3_eV_of_the_conduction_band_bottom_percent": {"Sc 3d": 87, "S 3p": 8, "the rest": 6}, "shares_of_the_highest_filled_state_percent": {"S 3p": 98, "Sc 3d": 1, "the rest": 1}, "shares_of_the_lowest_empty_state_percent": {"Sc 3d": 87, "S 3p": 7, "the rest": 6}}, "structure": {"cell": {"a": 6.41, "b": 6.409, "c": 12.266, "alpha": 79.98, "beta": 85.02, "gamma": 60.04}, "sites": [["Sc", "1a", 0, 0, 0], ["Sc", "1g", 0, 0.5, 0.5], ["Sc", "2i", 0.3324, 0.3327, 0], ["Sc", "2i", 0.3329, 0.8409, 0.4778], ["Sc", "2i", 0.3349, 0.7474, 0.7531], ["S", "2i", 0.0086, 0.7069, 0.8806], ["S", "2i", 0.0258, 0.1134, 0.6186], ["S", "2i", 0.3214, 0.4858, 0.6185], ["S", "2i", 0.3335, 0.0309, 0.8806], ["S", "2i", 0.343, 0.6171, 0.1213], ["S", "2i", 0.3467, 0.218, 0.3815]], "relaxed_in": "r²SCAN", "starting_structure": "a guess, made by putting other elements into another crystal's structure, and relaxing or resizing it with learned potentials"}, "ground_state": {"method": "r²SCAN", "program": "our DFT code", "energy_above_hull_meV_per_atom": 12, "magnetic_order": "none"}, "notes_on_the_results": {"notes": ["Part of Sc 3d lies far down, among the s bands, which pull its lower mark down to −9.2 eV, and can pull its centre too, which comes out at −2.78 eV, so neither is given as a value.", "The remaining notes are on the crystal's structure and ground state.", "The crystal lies 12 meV per atom above another structure of this formula, one from the Materials Project in space group Fddd."]}, "run_times": {"this_property": ["Our DFT code, r²SCAN single point with density of states (20 atoms, 75 k-points, 500-point k-mesh for the density of states): 72 s on 16 vCPUs (AMD EPYC)."]}}